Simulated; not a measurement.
{"formula": "LiBC2O4F2", "space_group": "Cmcm", "property": "electric field gradients and quadrupole couplings", "method": {"name": "r²SCAN", "program": "dft", "known_error": "In our tests on 74 crystals, 83 quadrupole couplings of various elements lay typically 10% from the measured ones, and within 25% four times in five, though small ones can be far off."}, "notes": ["The gradients are for atoms at rest. Vzz is the tensor's principal value of largest size. A coupling is the size of eQVzz/h, for the isotope's tabulated quadrupole moment Q (Stone, IAEA, INDC(NDS)-0833, 2021). A site's number counts its element's sites in the structure's order.", "The remaining notes are on the crystal's structure and ground state.", "The gap in r²SCAN is typically 20 to 30% too narrow, by our tests."], "values": {"sites": {"Li": {"Vzz_1e21_V_per_m2": -0.036, "asymmetry": 0.41, "isotope": "7Li", "quadrupole_coupling_size_MHz": 0.035, "highest_NQR_line_MHz": 0.018}, "B": {"Vzz_1e21_V_per_m2": 0.48, "asymmetry": 0.06, "Vzz_axis": "along c", "isotope": "11B", "quadrupole_coupling_size_MHz": 0.475, "highest_NQR_line_MHz": 0.238}, "C": {"Vzz_1e21_V_per_m2": 3.49, "asymmetry": 0.67}, "O1": {"Vzz_1e21_V_per_m2": -13.8, "asymmetry": 0.17, "isotope": "17O", "quadrupole_coupling_size_MHz": 8.51, "highest_NQR_line_MHz": 2.54}, "O2": {"Vzz_1e21_V_per_m2": 10.8, "asymmetry": 0.28, "isotope": "17O", "quadrupole_coupling_size_MHz": 6.68, "highest_NQR_line_MHz": 1.97}, "F": {"Vzz_1e21_V_per_m2": 15.7, "asymmetry": 0.01}}}, "structure": {"cell": {"a": 6.287, "b": 11.427, "c": 6.286}, "sites": [["Li", "4c", 0, 0.0303, 0.25], ["B", "4c", 0, 0.5988, 0.25], ["C", "8f", 0, 0.2117, 0.6286], ["O", "8f", 0, 0.1224, 0.5241], ["O", "8f", 0, 0.3191, 0.5613], ["F", "8g", 0.1803, 0.5309, 0.25]], "relaxed_in": "r²SCAN", "starting_structure": "a calculated one from the Materials Project"}, "ground_state": {"method": "r²SCAN", "program": "dft", "energy_above_hull_meV_per_atom": 82, "magnetic_order": "none"}, "notes_on_the_results": {"notes": ["By Löwdin's projections, B's p orbital along the axis of Vzz holds 0.54 electrons, and the two across it 0.52 each on average. These counts move charge from anions to cations, so they compare only between sites with like neighbours, and to about 0.03 electron. In our tests an imbalance of under 0.2 electron followed the gradient poorly."]}, "run_times": {"this_property": ["r²SCAN single point with electric field gradients (20 atoms, 180 k-points): 11 s on 4 vCPUs (AMD EPYC).", "r²SCAN single point (20 atoms, 180 k-points): 16 s on 4 vCPUs (AMD EPYC).", "Together these used 1.8 vCPU-minutes."]}}